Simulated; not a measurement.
{"formula": "La5Co", "space_group": "C2/m", "property": "a calculation that gave no result", "of": {"calculation": "the spins' linear response", "settings": {"transition": "Néel", "functional": "r2SCAN"}}, "method": {"name": "the spins' linear response, for the crystal as relaxed in r²SCAN", "program": "dft"}, "notes": ["The remaining notes are on the crystal's structure and ground state.", "r²SCAN puts the magnetic metals Cr, Fe and Co too low in energy beside many of their compounds, so one that has been made can seem unstable, most of all where that element is among its competing phases."], "caution": "The crystal's structure or ground state is in some doubt; see the notes after the results.", "structure": {"cell": {"a": 12.493, "b": 3.799, "c": 8.7, "beta": 108.18}, "sites": [["La", "2a", 0, 0, 0], ["La", "4i", 0.321, 0, 0.1863], ["La", "4i", 0.387, 0, 0.6056], ["Co", "2c", 0, 0, 0.5]], "relaxed_in": "r²SCAN", "starting_structure": "a calculated one from the Alexandria database"}, "ground_state": {"method": "r²SCAN", "program": "dft", "energy_above_hull_meV_per_atom": 92, "magnetic_order": "antiferromagnetic"}, "notes_on_the_results": {"notes": ["The calculation in r²SCAN gave no ordering temperature. In this calculation the moments die, so there is nothing to couple.", "The remaining notes are on the crystal's structure and ground state.", "Only some starts reach its moments, and DFT often gives such a metal moments that the real one lacks, so this one's may not be real."]}, "run_times": {"this_calculation": ["r²SCAN single point (12 atoms, 54 k-points, spin-polarised, light settings): 32 s on 4 vCPUs (AMD EPYC)."]}}